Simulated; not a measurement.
{"formula": "CaAg2Au8", "space_group": "C2/m", "property": "relaxed structure and formation energy", "method": {"name": "r²SCAN", "program": "dft", "known_error": "On alloys and other crystals with few anions or none in our tests, it missed measured formation enthalpies by 0.05 eV per atom and volumes by 1.5% on average. Its competing phases and elements may have used any of our builds. Put on one zero, their energies agreed within 0.13 meV per atom in nine of ten, but about one magnetic run in fifty ended in another state."}, "notes": ["A learned potential took the relaxation's first steps, and DFT finished it. No distortion of lower symmetry was looked for, except any that an order of spins or orbitals brings, so the crystal may be unstable against one.", "The values with spin–orbit coupling rest on a further run, with no atom moved. All the others leave it out.", "The hull is built from a list of measured and predicted phases of these elements, in the same method. Most of those were relaxed by a learned potential and then loosely by DFT, which in a few left the potential's cell as it was.", "In our tests the cohesive energies of 22 transition metals missed by 0.4 eV per atom on average, and a compound carries its elements' errors in proportion.", "The states at the Fermi level are averaged over about 0.1 eV.", "A label such as Au1 counts that element's sites, in the structure's order.", "The formation energy is relative to fcc Ca, fcc Ag and fcc Au.", "Our list of phases has no other structure of this formula, so none was compared."], "structure": {"cell": {"a": 15.175, "b": 4.129, "c": 6.621, "beta": 105.41}, "sites": [["Ca", "2a", 0, 0, 0], ["Ag", "4i", 0.2741, 0, 0.3671], ["Au", "4i", 0.0935, 0, 0.4545], ["Au", "4i", 0.1842, 0, 0.9139], ["Au", "4i", 0.36, 0, 0.812], ["Au", "4i", 0.451, 0, 0.2804]], "relaxed_in": "r²SCAN", "before_relaxation": {"source": "a calculated one from the Alexandria database", "space_group": "C2/m", "cell": {"a": 15.214, "b": 4.199, "c": 6.686, "beta": 105.59}, "sites": [["Ca", "2a", 0, 0, 0], ["Ag", "4i", 0.2738, 0, 0.3668], ["Au", "4i", 0.0928, 0, 0.4568], ["Au", "4i", 0.1846, 0, 0.9137], ["Au", "4i", 0.3607, 0, 0.8121], ["Au", "4i", 0.4515, 0, 0.2786]]}}, "values": {"formation_energy_eV_per_atom": -0.237, "energy_above_hull_meV_per_atom": 38, "cohesive_energy_eV_per_atom": 3.44, "band_gap_eV": 0.0, "states_at_fermi_level_per_eV_per_atom": 0.25, "unenhanced_sommerfeld_coefficient_mJ_per_K2_per_mol_of_atoms": 0.6, "density_g_per_cm3": 15.21, "volume_Å3_per_atom": 18.18, "magnetic_order": "none", "formation_energy_with_spin_orbit_eV_per_atom": -0.232, "band_gap_with_spin_orbit_eV": 0.0, "states_at_fermi_level_with_spin_orbit_per_eV_per_atom": 0.26, "dimensions_of_bonding": 3, "is_polar": false, "nearest_neighbours_Å": {"Ag–Au": 2.89, "Au–Au": 2.89, "Ca–Au": 2.97}, "neighbours": {"Ca": "12 Au (2 at 2.97, 4 at 2.99 and 6 at 3.00 Å) [cuboctahedron]", "Ag": "10 Au at 2.89 to 2.96 Å and 2 Ag at 2.93 Å [cuboctahedron]", "Au1": "8 Au at 2.90 to 3.05 Å, 3 Ag (2 at 2.90 and 1 at 2.95 Å) and 1 Ca at 2.97 Å [cuboctahedron]", "Au2": "8 Au at 2.89 to 2.99 Å, 3 Ag (1 at 2.95 and 2 at 2.96 Å) and 1 Ca at 3.00 Å [cuboctahedron]", "Au3": "3 Ag (1 at 2.89 and 2 at 2.92 Å), 7 Au at 2.92 to 3.09 Å and 2 Ca at 2.99 Å [cuboctahedron]", "Au4": "1 Ag at 2.89 Å, 9 Au at 2.89 to 3.09 Å and 2 Ca at 3.00 Å [cuboctahedron]"}, "lowest_mixture_of_other_formulas": [{"formula": "CaAu6", "space_group": "C2/c", "share_of_atoms": 0.636, "formation_energy_eV_per_atom": -0.388, "structure_is_from": "OQMD"}, {"formula": "AgAu", "space_group": "P4/mmm", "share_of_atoms": 0.364, "formation_energy_eV_per_atom": -0.079, "structure_is_by_analogy": true}], "energy_above_that_mixture_meV_per_atom": 38}, "notes_on_the_results": {"notes": ["No lower state came from starting with parallel spins."]}, "run_times": {"relaxation_and_ground_state": ["The learned potential PET-MAD, first guess at the structure, which DFT may not use (11 atoms): 17 s on 4 vCPUs (AMD EPYC).", "r²SCAN single point, 2 runs (11 atoms): 26 s (48 k-points, spin-polarised) and 27 s (200 k-points, light settings) on 4 vCPUs (Intel Xeon).", "r²SCAN single point, 3 runs (11 atoms): from 16 s to 25 s (both of those: 200 k-points, spin-polarised, light settings) on 16 vCPUs (Intel Xeon), summing to 60 s.", "r²SCAN relaxation, 2 runs (11 atoms): 25 s (200 k-points, 6 steps) and 29 s (450 k-points, 4 steps) on 16 vCPUs (Intel Xeon).", "r²SCAN single point with band energies (11 atoms, 225 k-points, bands at 333 k-points): 70 s on 16 vCPUs (Intel Xeon).", "r²SCAN single point with density of states (11 atoms, 135 k-points, 1,080-point k-mesh for the density of states): 20 s on 16 vCPUs (Intel Xeon).", "r²SCAN+SOC single point with density of states (11 atoms, 135 k-points, 1,080-point k-mesh for the density of states): 1.9 min on 16 vCPUs (Intel Xeon).", "Together these used 89 vCPU-minutes."]}}